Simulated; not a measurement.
{"formula": "Cu2HgO4", "space_group": "I4_1/a", "property": "point defect", "of": {"defect": "In on Hg's site"}, "method": {"name": "r²SCAN supercell at one k-point, searched from several starting structures in PBEsol, corrected for its size, and set against HSE06's band edges", "program": "VASP 6.6.1, with our DFT code for the band edges and the permittivity, and pydefect 0.10.1 for the correction"}, "notes": ["Only the nearest neighbours are listed, so longer bonds may be left out."], "caution": "Some of these results are doubtful; see the notes after them.", "values": {"host_band_gap_eV": 1.61, "stable_charges": [1, 0], "further_charges_may_be_stable": true, "transition_levels": [{"charges": "+1/0", "above_valence_band_eV": null, "below_conduction_band_eV": null}], "formation_energy_with_fermi_level_at_valence_band_top_eV": {"+1": -1.34, "0": null}, "formation_energy_with_fermi_level_in_mid_gap_eV": -0.54, "growth_for_these_energies": {"chemical_potentials_from_elements_at_0_K_eV": {"In": -4.58, "Hg": -0.78}, "in_equilibrium_with": ["solid Cu₃O₄ (structure by analogy)", "solid HgO from the Materials Project", "solid In₂O₃ from the Materials Project"]}}, "structure": {"origin_choice": 2, "cell": {"a": 5.762, "c": 9.348}, "sites": [["Cu", "8c", 0, 0, 0], ["Hg", "4b", 0, 0.25, 0.625], ["O", "16f", 0.1367, 0.0211, 0.824]], "relaxed_in": "r²SCAN", "starting_structure": "a calculated one, made by putting other elements into a structure from the Materials Project or the Crystallography Open Database and relaxing it with the learned potential PET-OMat"}, "ground_state": {"method": "r²SCAN", "program": "our DFT code", "energy_above_hull_meV_per_atom": 0, "magnetic_order": "none"}, "notes_on_the_results": {"notes": ["Charges from +1 to −1 were calculated, in a supercell of 84 atoms whose images lie 10.2 Å apart. There, at one mean-value k-point, away from Γ, VASP relaxed ten defect structures with PBEsol, and then, with r²SCAN, the best at each charge that the defect held. A relaxation stops, often at its first step in the second functional, once it is predicted to gain under 4 meV more in the first or 8 meV in the second, and that gain is counted. One that runs out of steps may have up to 50 meV left. The size correction (after Kumagai and Oba) uses a static permittivity of 14.0 to 18.8 by axis, from our DFT code's perturbation theory with r²SCAN. That functional gives this crystal a direct gap of only 0.51 eV, so the permittivity is a rough one, from a coarse k-mesh that avoids the points of high symmetry.", "Aligned by the mean electrostatic potential, HSE06's valence-band top lies 0.87 eV below r²SCAN's, and its conduction-band bottom 0.34 eV above r²SCAN's, whose gap is 0.39 eV with the supercell's settings. These values leave out spin–orbit coupling, which narrows the ground state's gap by 0.02 eV. Unless it is said below, a deep level stays put while those edges move, so its depth changes by that edge's shift.", "The level (+1/0) isn't settled: at a charge of 0, no state was found that holds its electron, but with a calculated band mass of 3.9 free-electron masses that would be bound too tightly for a hydrogen-like model. It isn't known whether the defect can turn negative.", "At a charge of +1, it has 8 O at 2.31 to 2.34 Å, where Hg had 8 O at 2.41 to 2.52 Å.", "By these energies the crystal can't form from O₂ at 1000 K and 1 bar (−1.10 eV for O), so the growth that needs the least of that gas is taken, whether or not it is the best.", "At a charge of −1 the extra electrons spread widely from each of the search's usual starting structures that settled in PBEsol, whose conduction band lies too low. So four distorted starting structures were relaxed again at a k-point where that band lies 0.16 eV higher. None gave a settled structure with those electrons localised in the gap. A DX centre isn't ruled out.", "These further numbers aren't settled. With a calculated band mass of 3.9 free-electron masses, a hydrogen-like model would bind the electron at a charge of 0 by roughly 0.22 eV, though it doesn't hold for so tight an orbit.", "These numbers aren't settled, and are only for information. With the Fermi level at the valence-band top, the formation energy came out at 0.11 eV or less at a charge of 0. A bound isn't a run's energy, but that of the next charge with a weakly bound carrier added.", "With the Fermi level less than 1.34 eV above the valence-band top its energy is below zero, so it would form until it had pushed the Fermi level back.", "The remaining notes are on the crystal's structure and ground state.", "Learned potentials relaxed some other structures of this formula and put them higher, and DFT didn't calculate them, so one may still be lower.", "In r²SCAN, a gap as narrow as this crystal's is often half the real one, or less."], "on_the_method": {"known_error": "Twenty donors' levels were 0.15 eV from measured ones on average, but the seven deeper than 0.1 eV were 0.4 off and the worst 1.4; formation energies were 0.5 eV off for Schottky and Frenkel pairs, nearly all in halides, and a like calculation of neutral oxygen vacancies was 0.8 eV off."}}, "run_times": {"this_property": ["Our DFT code, r²SCAN single point (14 atoms, 4×4×4 k-mesh): 6 s on 4 vCPUs (Intel Xeon).", "Our DFT code, HSE06 single point with band energies (14 atoms, 5×5×5 k-mesh, bands at 1 k-point): 1.8 min on 16 vCPUs (Intel Xeon).", "Our DFT code, r²SCAN single point with band energies (14 atoms, 5×5×5 k-mesh, bands at 4 k-points): 6 s on 4 vCPUs (Intel Xeon).", "Our DFT code, r²SCAN DFPT permittivity and Born charges with their ground state (14 atoms, 4×4×4 k-mesh): 4.7 min on 16 vCPUs (Intel Xeon).", "Our DFT code, r²SCAN DFPT Γ-point phonons with their ground state (14 atoms, 4×4×4 k-mesh): 16 min on 16 vCPUs (Intel Xeon).", "pydefect, finite-size charge corrections, 9 runs: 2 to 3 s each on 4 vCPUs (Intel Xeon), summing to 19 s.", "Its runs, timed or not, include those on the perfect crystal, and any on an element, but not those behind its hull of competing phases."]}}